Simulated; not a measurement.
{"property": "capture of carriers at a defect's level", "host": "monoclinic HfO₂", "formula": "HfO2", "space_group": "P2_1/c", "defect": "Ti on a site of Hf next to an interstitial N", "symbol": "Ti_Hf–N_i", "level": "(+3/+2)", "method": "Every value is calculated by DFT, and not measured, in our plane-wave PAW DFT code. Each is under its method's name: the screened hybrid HSE06; DD-r²SCAN, which is r²SCAN with a share of 1/ε∞ = 0.22 of unscreened exact exchange; the middle-range hybrid HISS; or plain r²SCAN, whose gap is too narrow. The cell has 144 sites, on r²SCAN's lattice, with one mean-value k-point and smooth cutoffs centred on 510 eV (HSE06 and HISS) and 540 eV (DD-r²SCAN and r²SCAN). Each charge's start came from a search of many sites, shapes and spins in r²SCAN and HSE06, on an earlier build. HSE06 relaxed those starts. To find two states that a downhill path joins, one charge's structure is then given the other charge and relaxed. Each method relaxed both states at those spins, and followed each along the line through the minima, with closed shells kept unpolarised. Lower electronic states were searched for at both minima's structures, and not at the other points. The points take a looser SCF tolerance than the default, which moved a test's energy by under 0.2 meV. Where the carrier leaves its orbital on the defect, the difference of the two curves is extended as a straight line. Levels have Kumagai and Oba's correction (Phys. Rev. B 89, 195205), and count from that method's own band edges. The ions beyond the cell are added, as a second vibration that a point charge displaces, to the relaxation energies, Huang–Rhys factors, light, barriers and cross-sections. Cross-sections follow Alkauskas, Yan and Van de Walle (Phys. Rev. B 90, 075202), on each method's anharmonic curves. All take HSE06's electron–phonon coupling with the bands within 26 meV of the edge, uncorrected for the cell's charge, and a point charge's Sommerfeld factor at HSE06's harmonic mean mass. That analysis is by our own code. There is no spin–orbit coupling, dispersion term, vibrational entropy or narrowing of the gap by vibrations.", "lab_check": {"result": "This kind missed most of the marks that were set before it was compared with measurements. Only its levels passed. The figures are HSE06's, mostly for Si, Ge and GaN, and no gate oxide or silicon nitride was checked.", "levels": "Passed in HSE06 and DD-r²SCAN, and missed in the other two. 55 of 57 were found, and missed by 0.13 eV on average (10% of the gap), and by up to 0.67. DD-r²SCAN's missed by 0.13, HISS's by 0.18 and r²SCAN's by 0.28. Differences within a host missed by 0.14 eV, which is 90% of their mean size, though those over 0.2 eV had the right sign in 93% of pairs. The only three in oxides (Ga₂O₃ and ZnO) were all about 0.4 eV too shallow (34 to 71% of their depth). HSE06's gaps of GaN and AlN are 8% too narrow, and the other hybrids' 5 to 16% too wide. Oxides' gaps may be further off.", "relaxation_energies": "Missed. 20 were too large by 0.17 eV on average (53% of the measured mean), as an offset and not a factor, and the other hybrids' were larger still. In GaN about 0.07 eV of that comes from how the measured ones are defined. Changes within a host were good to 28%, and those over 0.1 eV had the right sign in 96% of pairs. Ten phonon energies were 37% too low, largely as they leave out the ions beyond the cell.", "light": "Missed. All 16 energies were too low, by 0.45 eV on average (17%; DD-r²SCAN's missed by 12% and HISS's by 11%) and by up to 1.3 in ZnO, though changes over 0.2 eV within a host all had the right sign. Ten widths in GaN were within 11% on average, but their order was unreliable.", "cross_sections": "Missed badly. 30 of 44 got a value. The 16 that release under three times their relaxation energy were off by a median factor of 10, and by up to 10⁵. The other 14 were off by a median factor of about 6,000, and by up to 10¹⁰ or more, nearly all too low, as were all 7 at attractive centres.", "barriers": "Missed. The cross-sections' own had a value for only 11, which missed by 0.02 eV on average, or as much as their size. Of the 16 classical barriers on the curves, 8 were under 0.1 eV, and the rest were 0.12 to 2.3 eV. So a high barrier or a small cross-section here doesn't show that the real capture is slow."}, "known_error": "A random sample, of 69 levels of 25 defects, was repeated in HSE06 in a cell about twice as large, at one k-point. In gaps over 2 eV the levels moved by 0.3% of the gap on average, the relaxation energies by 1.5% of their mean and the barriers by 5% of theirs. In narrower gaps those were 1.3%, 7% and 27%, the last mostly in a few cases. Cross-sections typically moved under twofold, but at worst by over 10⁵ (in Ge). By the later, fuller set of those repeats, about one in nine distances between the minima, and one in seven Huang–Rhys factors, moved by 10% or more. Searching 26 crossings in all coordinates changed their barriers by about 20% of their mean, and lowered 5 by over 0.1 eV. In a small cell, VASP's HSE06 repeated 172 sums of the two relaxation energies to 0.3% of their mean in the wider gaps, and to 0.5% in the narrower. In one more it ended in another electronic state, and was 55% higher. A barrier that rests on an extended curve is rough. Searching 61 defects again, with three times the random moves, found a lower state at 7 of their 183 stable charges (4%).", "definitions": "Q is the mass-weighted distance along the straight line from the higher charge's minimum (x = 0) to the lower's (x = 1). A charge's relaxation energy is its energy at the other's structure above its own minimum. Its phonon energy is from the cell's curvature along Q about that minimum, and its Huang–Rhys factor counts the phonons in its relaxation. A barrier on the curves is the least classical energy at which the two states meet, with the carrier at its band's edge. Tunnelling or a crossing off the line can make a real activation energy far lower, and a repulsive centre's field adds to it. Marcus's is (released − λ)²/4λ, for the mean relaxation energy λ, where the two are within twofold. A capture is inverted if it releases more than the final charge's relaxation energy. Light's energies are vertical ones, between the level and that band's edge. They're given where they lie in the gap and both charges keep the carrier on the defect, and don't show that it glows. A width is at half height, for a Gaussian. It takes one vibration along the line for all those in the cell, and so is narrower than they would give wherever soft and stiff ones both take part. A cross-section is for direct capture by many phonons alone, into one final structure, and is the coefficient over √(3kT/m), with the density-of-states mass. It leaves out capture through excited or hydrogen-like states, other vibrations, Auger capture and light, so a real one can be far larger. The carrier is taken to be in its band, though many oxides trap holes by themselves. A host's atom between the sites, with an empty site beside it, has sometimes just swung aside by about 1 Å, with its bonds whole. A small v is a vacancy.", "notes_with_values_in_HSE06_unless_they_name_another_method": ["In this host HSE06 traps a hole with no defect, about 0.11 eV from its band's edge. So a defect binds one only by as much as its level is deeper than that.", "Some of these results are doubtful; see the notes after them."], "band_gap_eV": {"HSE06": 5.72, "DD-r²SCAN": 6.58, "HISS": 6.58, "r²SCAN": 4.59}, "level_above_valence_band_eV": {"HSE06": 1.29, "DD-r²SCAN": 1.55, "HISS": 1.66, "r²SCAN": 0.54}, "distance_between_the_minima_u½Å": {"HSE06": 2.55, "DD-r²SCAN": 2.54, "HISS": 2.57, "r²SCAN": 2.4}, "longest_move_of_an_atom_Å": {"HSE06": 0.14, "DD-r²SCAN": 0.14, "HISS": 0.13, "r²SCAN": 0.15}, "part_of_each_relaxation_energy_from_ions_beyond_the_cell_eV": 0.28, "states": [{"charge": 3, "net_spin_μB": 0, "structure_in_HSE06": "One Ti lies 0.48 Å from a 7-fold site of Hf, with 7 O at 1.83 to 2.28 Å and 1 N at 2.65 Å. One N lies between the sites, with 2 O at 1.24 to 1.25 Å, 2 Hf at 2.54 to 2.94 Å and 1 Ti at 2.65 Å. Those two atoms are 2.65 Å apart.", "relaxation_energy_eV": {"HSE06": 1.35, "DD-r²SCAN": 1.41, "HISS": 1.51, "r²SCAN": 1.09}, "phonon_energy_meV": {"HSE06": 39, "DD-r²SCAN": 40, "HISS": 41, "r²SCAN": 37}, "Huang_Rhys_factor": {"HSE06": 31.0, "DD-r²SCAN": 31.0, "HISS": 33.0, "r²SCAN": 25.0}}, {"charge": 2, "net_spin_μB": 1, "structure_in_HSE06": "One Ti lies 0.37 Å from a 7-fold site of Hf, with 7 O at 1.88 to 2.22 Å and 1 N at 2.58 Å. One N lies between the sites, with 2 O at 1.34 to 1.35 Å, 3 Hf at 2.44 to 2.93 Å and 1 Ti at 2.58 Å. Those two atoms are 2.58 Å apart.", "relaxation_energy_eV": {"HSE06": 1.43, "DD-r²SCAN": 1.49, "HISS": 1.56, "r²SCAN": 1.27}, "phonon_energy_meV": {"HSE06": 38, "DD-r²SCAN": 39, "HISS": 40, "r²SCAN": 38}, "Huang_Rhys_factor": {"HSE06": 33.0, "DD-r²SCAN": 34.0, "HISS": 35.0, "r²SCAN": 29.0}}], "electron_capture": {"reaction": "Ti_Hf–N_i(+3) + e⁻ → Ti_Hf–N_i(+2)", "centre": "attractive", "energy_released_eV": {"HSE06": 4.43, "DD-r²SCAN": 5.03, "HISS": 4.92, "r²SCAN": 4.05}, "barrier_rests_on_an_extended_curve_in": "HSE06, DD-r²SCAN, HISS and r²SCAN", "Marcus's_barrier_eV": {"HSE06": 1.67, "DD-r²SCAN": 2.22, "HISS": 1.86, "r²SCAN": 1.75}, "emitted_light_eV": {"HSE06": 3.0, "DD-r²SCAN": 3.54, "HISS": 3.36, "r²SCAN": 2.78}, "its_width_at_0_K_eV": {"HSE06": 0.61, "DD-r²SCAN": 0.63, "HISS": 0.64, "r²SCAN": 0.58}, "absorbed_light_that_frees_the_carrier_eV": {"DD-r²SCAN": 6.44, "HISS": 6.43}, "doubts_on_the_cross_section": "In HSE06 the capture releases over three times its relaxation energy, where one vibration gives far too little, and other routes usually take over. An attractive centre often captures much faster through its hydrogen-like states.", "direct_multiphonon_cross_section_at_300_K_cm²": {"HSE06": "under 1e-24", "DD-r²SCAN": "under 1e-24", "HISS": "under 1e-24", "r²SCAN": "under 1e-24"}, "in_HSE06": {"coupling_eV_per_u½Å": 0.014, "coupling_taken_at": "Ti_Hf–N_i(+2)", "Sommerfeld_factor_at_300_K": 31.0}}, "hole_capture": {"reaction": "Ti_Hf–N_i(+2) + h⁺ → Ti_Hf–N_i(+3)", "centre": "repulsive", "energy_released_eV": {"HSE06": 1.29, "DD-r²SCAN": 1.55, "HISS": 1.66, "r²SCAN": 0.54}, "barrier_on_the_curves_eV": {"HSE06": 0.0, "DD-r²SCAN": 0.0, "HISS": 0.0, "r²SCAN": 0.09}, "Marcus's_barrier_eV": {"HSE06": 0.0, "DD-r²SCAN": 0.0, "HISS": 0.0, "r²SCAN": 0.09}, "emitted_light_eV": {"DD-r²SCAN": 0.14, "HISS": 0.15}, "absorbed_light_that_frees_the_carrier_eV": {"HSE06": 2.72, "DD-r²SCAN": 3.04, "HISS": 3.22, "r²SCAN": 1.8}, "doubts_on_the_cross_section": "A point charge overstates the repulsion of so heavy or weakly screened a carrier.", "direct_multiphonon_cross_section_at_300_K_cm²": {"HSE06": 7.7e-21, "DD-r²SCAN": 7.3e-21, "HISS": 7e-21, "r²SCAN": 3.3e-22}, "its_range_among_the_hybrids_in_decades": 0.0, "in_HSE06": {"coupling_eV_per_u½Å": 0.0072, "coupling_taken_at": "Ti_Hf–N_i(+3)", "Sommerfeld_factor_at_300_K": 6.9e-06, "coefficient_at_300_K_cm³_per_s": 5.1e-14, "cross_section_cm²": {"150 K": 2.4e-22, "450 K": 3.5e-20}, "its_activation_energy_near_300_K_eV": 0.11}}, "agreement_between_methods": {"the_level_lies": {"in the gap's lower half": "HSE06, DD-r²SCAN, HISS and r²SCAN"}, "the_lower_barrier_on_the_curves_is": {"the hole's": "HSE06, DD-r²SCAN, HISS and r²SCAN"}, "the_electron's_capture_is": {"inverted": "HSE06, DD-r²SCAN, HISS and r²SCAN"}, "the_hole's_capture_is": {"not inverted": "HSE06 and r²SCAN", "inverted": "DD-r²SCAN and HISS"}, "range_of_λ_among_the_hybrids_as_percent_of_its_mean": 10}, "atoms_in_HSE06": {"orbital_that_takes_the_carrier": "By Löwdin's projections at x = 0.5 and one k-point, which can make like atoms differ, it has 51% on N1 (mostly p), 18% on O1 (mostly p) and 15% on O2 (mostly p), and 1% on the half of the atoms that is furthest from the defect.", "bonds_and_near_distances_that_change_most_Å_from_+3_to_+2": ["Hf3–O1 2.630 → 2.432", "O2–Hf2 2.466 → 2.292", "O1–Ti1 2.282 → 2.174", "Hf1–N1 2.544 → 2.441", "O2–N1 1.249 → 1.349", "O1–N1 1.238 → 1.338"], "columns": "atom | place at x = 0, in Å from the defect's middle | move to x = 1, in Å | moments at x = 0 and 1, in μB | Bader charges likewise", "nearest_atoms": ["Ti1 | 1.20 0.01 -0.56 | -0.10 -0.01 0.07 | 0.00 0.01 | 2.38 2.41", "N1 | -1.20 -0.01 0.56 | -0.04 0.01 0.03 | 0.00 0.59 | 0.58 0.22", "O1 | -0.86 -0.90 -0.23 | -0.02 0.03 -0.13 | 0.00 0.15 | -0.70 -0.86", "O2 | -0.54 1.03 0.39 | -0.05 0.13 -0.02 | 0.00 0.13 | -0.73 -0.87", "O3 | 2.43 1.13 -1.33 | -0.05 -0.01 0.02 | 0.00 0.00 | -1.29 -1.31", "O4 | 1.84 -1.43 -1.58 | -0.02 0.00 0.03 | 0.00 0.00 | -1.31 -1.33", "O5 | 0.09 0.64 -2.05 | 0.00 0.01 -0.05 | 0.00 0.00 | -1.31 -1.31", "O6 | 1.45 -1.34 0.94 | -0.01 -0.02 0.03 | 0.00 0.00 | -1.36 -1.35", "O8 | -3.27 1.14 1.28 | -0.03 0.01 0.01 | 0.00 0.01 | -1.39 -1.39", "O9 | -1.46 -2.02 2.05 | -0.01 -0.04 0.00 | 0.00 0.01 | -1.35 -1.34", "Hf1 | -2.56 -0.39 2.68 | 0.03 0.01 -0.05 | 0.00 0.00 | 2.78 2.78", "O10 | -0.84 0.73 2.98 | -0.01 0.03 0.03 | 0.00 0.01 | -1.35 -1.34", "O11 | -2.72 1.15 -1.32 | -0.05 0.01 -0.01 | 0.00 0.00 | -1.41 -1.41", "Hf2 | -2.31 2.72 0.06 | 0.04 -0.03 0.00 | 0.00 0.01 | 2.74 2.76", "Hf3 | -1.72 -0.33 -2.65 | 0.02 0.00 0.07 | 0.00 0.01 | 2.77 2.77"]}, "curves_in_HSE06": {"columns": "x | Q in u½Å | the cell's energy in eV above its own minimum, of Ti_Hf–N_i(+3) | of Ti_Hf–N_i(+2). Brackets mark a point that the curve leaves out, as one charge's electrons are changing their state there or before it, and a dash one that wasn't obtained.", "points": ["-1.43 | -3.66 | 2.605 | –", "-1.06 | -2.71 | 1.406 | –", "-0.70 | -1.80 | 0.608 | (3.216)", "-0.35 | -0.90 | 0.148 | 2.083", "0.00 | 0.00 | 0.000 | 1.143", "0.25 | 0.64 | 0.071 | 0.642", "0.50 | 1.28 | 0.279 | 0.285", "0.75 | 1.91 | 0.613 | 0.071", "1.00 | 2.55 | 1.061 | 0.000", "1.35 | 3.45 | 1.850 | 0.139", "1.73 | 4.41 | 2.828 | 0.599", "2.12 | 5.40 | (3.868) | 1.400", "2.52 | 6.43 | – | 2.602"]}, "host_crystal": {"primitive_cell_Å": ["5.1136 0.0000 -0.0068", "0.0000 5.1816 0.0000", "-0.8647 0.0000 5.2237"], "supercell_matrix": [[-1, 2, -1], [1, 2, 1], [2, -1, -1]], "nearest_image_Å": 12.4, "means_over_directions_in_r²SCAN": {"optical_permittivity": 4.55, "static_permittivity": 17.6, "mean_longitudinal_optical_phonon_meV": 83}, "masses_of_one_band_and_valley_in_HSE06": {"electron": {"density_of_states": 1.6, "harmonic_mean": 1.3}, "hole": {"density_of_states": 3.1, "harmonic_mean": 2.7}}}, "notes_on_the_results": {"notes_with_values_in_HSE06_unless_they_name_another_method": ["This Ti_Hf–N_i(+3) lies 0.22 eV above the lowest that was found at that charge, and so is metastable. The level between the two charges' lowest states is at 1.51 eV from the valence band's edge."]}, "run_times": ["HSE06 relaxation and search for lower electronic states in our DFT code, 4 runs (145 atoms): 30 to 46 s each on one H100.", "HSE06 in our DFT code: both charges' relaxations, the points of both curves, and the searches for lower electronic states (145 atoms): 225 s on one H100.", "HSE06 relaxation of the perfect supercell, and band edges in the primitive cell, in our DFT code (144 atoms): 19 s on one H200.", "HSE06 electron–phonon couplings with the band edges in our DFT code (145 atoms): 166 s on one H100.", "DD-r²SCAN in our DFT code: both charges' relaxations, the points of both curves, and the searches for lower electronic states (145 atoms): 273 s on one H100.", "DD-r²SCAN relaxation of the perfect supercell, and band edges in the primitive cell, in our DFT code (144 atoms): 17 s on one H200.", "HISS in our DFT code: both charges' relaxations, the points of both curves, and the searches for lower electronic states (145 atoms): 299 s on one H100.", "HISS relaxation of the perfect supercell, and band edges in the primitive cell, in our DFT code (144 atoms): 49 s on one H200.", "r²SCAN in our DFT code: both charges' relaxations, the points of both curves, and the searches for lower electronic states (145 atoms): 1,632 s on 32 vCPUs (AMD EPYC 9755).", "r²SCAN relaxation of the perfect supercell, and band edges in the primitive cell, in our DFT code (144 atoms): 20 s on 32 vCPUs (AMD EPYC)."]}